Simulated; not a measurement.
{"material": "amorphous Ge₀.₈Si₀.₂O₂ on GaN", "family": "amorphous insulators on GaN and silicon carbide", "design": {"channel": "GaN", "host": "Ge", "guest": "Si", "share": 0.2, "nitrogen": 0}, "what": "one periodic stack of amorphous Ge₀.₈Si₀.₂O₂ and GaN(0001), with two interfaces", "formula": "Ga120Ge32H18N120O89Si8", "method": "Quenched from the melt with the learned potential PET-MAD, and partly relaxed in r²SCAN with the channel's inner planes held. The barriers use this stack's line-up, HSE06 edges for the channel, and dielectric-dependent PBE0 edges for the vibrating glass. The channel is two mirrored halves, whose backs are capped with hydrogen and face each other across a gap.", "check_against_measurements": {"summary": "Barriers for holes were compared with 18 photoemission values from three groups, mostly of simple oxides on GaN. A change of insulator within one group's values was 0.63 eV off, against 1.03 eV for predicting no change, but among the metal oxides alone it was hardly better than predicting no change. Barriers for electrons failed the same check (1.6 eV off, no better than no change), and oxynitrides, the interface's own dipole and the other properties are unchecked.", "properties": {"barrier for holes": {"bar": "missed, with an error in a change of 0.63 eV, where 0.5 was allowed and predicting no change gives 1.03", "least_change_taken_as_resolved": "0.65 eV"}}, "failed": {"barrier for electrons": "an error in a change of 1.63 eV, against a bar of 0.50 and 1.60 for predicting no change"}}, "known_limit": "Against 12 measured cases on GaN and SiC, ten of this method's conduction edges were within about 0.8 eV, as often high as low. MgO's was about 3 eV too low, and that of an oxide of Al and Ti 1.5 eV too high. So a change in the barrier for electrons between insulators was no better than predicting none.", "caveats": ["By our own rule, a cell is partly crystallised if its cations' strongest Bragg peak is over half a perfect crystal's. Glassy ones have 0.15 to 0.4 of it, and some lie between.", "The hybrid's gaps of these glasses can miss those of real films by about 2 eV either way. Silica's is 9.9 eV against a measured 8.9 (Afanas'ev and Stesmans, 2000), and MgO's barriers on GaN are 2.3 eV for holes and 0.1 for electrons, against a measured 1.2 and 2.8 (Supardan and colleagues, 2019)."], "quench_ps": 13.8, "partly_crystallised": false, "strongest_bragg_peak_of_the_cations": 0.207, "barriers_ev": {"electrons": 1.712, "holes": 2.271}, "r2scan_gap_at_one_k_point_ev": 2.328, "largest_force_left_ev_angstrom": 0.125, "structure_from_learned_potential": {"lattice_angstrom": [[9.567, 5.524, 0.0], [-9.567, 5.524, 0.0], [0.0, 0.0, 48.888]], "sites_fractional": [["Ga", 0.0012, 0.501, 0.5722], ["Ga", 0.1633, 0.8392, 0.573], ["Ga", 0.9982, 0.0053, 0.5746], ["Ga", 0.1649, 0.3317, 0.5754], ["Ga", 0.3285, 0.669, 0.5745], ["Ga", 0.3357, 0.1743, 0.5763], ["Ga", 0.5016, 0.5025, 0.5724], ["Ga", 0.6705, 0.8332, 0.5716], ["Ga", 0.4939, 0.0004, 0.5725], ["Ga", 0.6631, 0.3306, 0.5714], ["Ga", 0.829, 0.6631, 0.5761], ["Ga", 0.8265, 0.1641, 0.5736], ["N", 0.1673, 0.6723, 0.5605], ["N", 0.3297, 0.0056, 0.5606], ["N", 0.1683, 0.1695, 0.5611], ["N", 0.3317, 0.5043, 0.5617], ["N", 0.4983, 0.8314, 0.5617], ["N", 0.4988, 0.3343, 0.5596], ["N", 0.67, 0.667, 0.5599], ["N", 0.8336, 0.0052, 0.5597], ["N", 0.6629, 0.1631, 0.5596], ["N", 0.8324, 0.5012, 0.5611], ["N", 0.991, 0.833, 0.5618], ["N", 0.9958, 0.3293, 0.5613], ["Ga", 0.1674, 0.6679, 0.5206], ["Ga", 0.3327, 0.0019, 0.5209], ["Ga", 0.1676, 0.1673, 0.5215], ["Ga", 0.3328, 0.5005, 0.5213], ["Ga", 0.4995, 0.8326, 0.521], ["Ga", 0.4987, 0.3325, 0.5205], ["Ga", 0.6678, 0.6663, 0.5205], ["Ga", 0.8343, 0.0015, 0.5204], ["Ga", 0.6667, 0.166, 0.5202], ["Ga", 0.8331, 0.501, 0.5209], ["Ga", 0.9977, 0.8332, 0.5215], ["Ga", 0.9996, 0.3318, 0.5211], ["N", 0.0, 0.5, 0.5077], ["N", 0.1667, 0.8333, 0.5077], ["N", 0.0, 0.0, 0.5077], ["N", 0.1667, 0.3333, 0.5077], ["N", 0.3333, 0.6667, 0.5077], ["N", 0.3333, 0.1667, 0.5077], ["N", 0.5, 0.5, 0.5077], ["N", 0.6667, 0.8333, 0.5077], ["N", 0.5, 0.0, 0.5077], ["N", 0.6667, 0.3333, 0.5077], ["N", 0.8333, 0.6667, 0.5077], ["N", 0.8333, 0.1667, 0.5077], ["Ga", 0.0, 0.5, 0.4677], ["Ga", 0.1667, 0.8333, 0.4677], ["Ga", 0.0, 0.0, 0.4677], ["Ga", 0.1667, 0.3333, 0.4677], ["Ga", 0.3333, 0.6667, 0.4677], ["Ga", 0.3333, 0.1667, 0.4677], ["Ga", 0.5, 0.5, 0.4677], ["Ga", 0.6667, 0.8333, 0.4677], ["Ga", 0.5, 0.0, 0.4677], ["Ga", 0.6667, 0.3333, 0.4677], ["Ga", 0.8333, 0.6667, 0.4677], ["Ga", 0.8333, 0.1667, 0.4677], ["N", 0.1667, 0.6667, 0.4546], ["N", 0.3333, 1.0, 0.4546], ["N", 0.1667, 0.1667, 0.4546], ["N", 0.3333, 0.5, 0.4546], ["N", 0.5, 0.8333, 0.4546], ["N", 0.5, 0.3333, 0.4546], ["N", 0.6667, 0.6667, 0.4546], ["N", 0.8333, 1.0, 0.4546], ["N", 0.6667, 0.1667, 0.4546], ["N", 0.8333, 0.5, 0.4546], ["N", 0.0, 0.8333, 0.4546], ["N", 1.0, 0.3333, 0.4546], ["Ga", 0.1667, 0.6667, 0.4145], ["Ga", 0.3333, 1.0, 0.4145], ["Ga", 0.1667, 0.1667, 0.4145], ["Ga", 0.3333, 0.5, 0.4145], ["Ga", 0.5, 0.8333, 0.4145], ["Ga", 0.5, 0.3333, 0.4145], ["Ga", 0.6667, 0.6667, 0.4145], ["Ga", 0.8333, 1.0, 0.4145], ["Ga", 0.6667, 0.1667, 0.4145], ["Ga", 0.8333, 0.5, 0.4145], ["Ga", 0.0, 0.8333, 0.4145], ["Ga", 1.0, 0.3333, 0.4145], ["N", 0.0, 0.5, 0.4014], ["N", 0.1667, 0.8333, 0.4014], ["N", 0.0, 0.0, 0.4014], ["N", 0.1667, 0.3333, 0.4014], ["N", 0.3333, 0.6667, 0.4014], ["N", 0.3333, 0.1667, 0.4014], ["N", 0.5, 0.5, 0.4014], ["N", 0.6667, 0.8333, 0.4014], ["N", 0.5, 0.0, 0.4014], ["N", 0.6667, 0.3333, 0.4014], ["N", 0.8333, 0.6667, 0.4014], ["N", 0.8333, 0.1667, 0.4014], ["Ga", 0.0, 0.5, 0.3614], ["Ga", 0.1667, 0.8333, 0.3614], ["Ga", 0.0, 0.0, 0.3614], ["Ga", 0.1667, 0.3333, 0.3614], ["Ga", 0.3333, 0.6667, 0.3614], ["Ga", 0.3333, 0.1667, 0.3614], ["Ga", 0.5, 0.5, 0.3614], ["Ga", 0.6667, 0.8333, 0.3614], ["Ga", 0.5, 0.0, 0.3614], ["Ga", 0.6667, 0.3333, 0.3614], ["Ga", 0.8333, 0.6667, 0.3614], ["Ga", 0.8333, 0.1667, 0.3614], ["N", 0.1667, 0.6667, 0.3483], ["N", 0.3333, 1.0, 0.3483], ["N", 0.1667, 0.1667, 0.3483], ["N", 0.3333, 0.5, 0.3483], ["N", 0.5, 0.8333, 0.3483], ["N", 0.5, 0.3333, 0.3483], ["N", 0.6667, 0.6667, 0.3483], ["N", 0.8333, 1.0, 0.3483], ["N", 0.6667, 0.1667, 0.3483], ["N", 0.8333, 0.5, 0.3483], ["N", 0.0, 0.8333, 0.3483], ["N", 1.0, 0.3333, 0.3483], ["H", 0.3333, 1.0, 0.3275], ["H", 0.1667, 0.1667, 0.3275], ["H", 0.3333, 0.5, 0.3275], ["H", 0.5, 0.8333, 0.3275], ["H", 0.6667, 0.6667, 0.3275], ["H", 0.6667, 0.1667, 0.3275], ["H", 0.8333, 0.5, 0.3275], ["H", 0.0, 0.8333, 0.3275], ["H", 1.0, 0.3333, 0.3275], ["Ga", 0.0018, 0.5051, 0.9992], ["Ga", 0.176, 0.8397, 0.9976], ["Ga", 0.0052, 0.9959, 1.0], ["Ga", 0.1655, 0.3393, 0.9966], ["Ga", 0.3265, 0.6468, 0.0001], ["Ga", 0.3407, 0.169, 0.002], ["Ga", 0.5078, 0.5048, 0.999], ["Ga", 0.672, 0.8345, 0.0004], ["Ga", 0.5035, 0.993, 0.0013], ["Ga", 0.6697, 0.3315, 0.0049], ["Ga", 0.8358, 0.6673, 0.0004], ["Ga", 0.8625, 0.1735, 0.9997], ["N", 0.1714, 0.6704, 0.0116], ["N", 0.3407, 0.9999, 0.0142], ["N", 0.1721, 0.1704, 0.0118], ["N", 0.3386, 0.4912, 0.0143], ["N", 0.4963, 0.8223, 0.0125], ["N", 0.5078, 0.339, 0.0139], ["N", 0.6714, 0.6704, 0.0138], ["N", 0.8395, 0.0009, 0.0137], ["N", 0.6785, 0.1646, 0.01], ["N", 0.8342, 0.4991, 0.0139], ["N", 0.0071, 0.8308, 0.0128], ["N", 0.0082, 0.3459, 0.0142], ["Ga", 0.1675, 0.6679, 0.0522], ["Ga", 0.333, 0.9989, 0.0534], ["Ga", 0.1671, 0.1683, 0.0521], ["Ga", 0.3336, 0.498, 0.0532], ["Ga", 0.4989, 0.8303, 0.0528], ["Ga", 0.5001, 0.335, 0.0538], ["Ga", 0.6669, 0.6668, 0.0531], ["Ga", 0.8343, 0.9999, 0.0532], ["Ga", 0.6687, 0.1656, 0.053], ["Ga", 0.835, 0.5013, 0.0537], ["Ga", 0.0015, 0.8333, 0.0526], ["Ga", 0.0021, 0.3357, 0.0532], ["N", 0.0, 0.5, 0.0662], ["N", 0.1667, 0.8333, 0.0662], ["N", 0.0, 0.0, 0.0662], ["N", 0.1667, 0.3333, 0.0662], ["N", 0.3333, 0.6667, 0.0662], ["N", 0.3333, 0.1667, 0.0662], ["N", 0.5, 0.5, 0.0662], ["N", 0.6667, 0.8333, 0.0662], ["N", 0.5, 0.0, 0.0662], ["N", 0.6667, 0.3333, 0.0662], ["N", 0.8333, 0.6667, 0.0662], ["N", 0.8333, 0.1667, 0.0662], ["Ga", 0.0, 0.5, 0.1062], ["Ga", 0.1667, 0.8333, 0.1062], ["Ga", 0.0, 0.0, 0.1062], ["Ga", 0.1667, 0.3333, 0.1062], ["Ga", 0.3333, 0.6667, 0.1062], ["Ga", 0.3333, 0.1667, 0.1062], ["Ga", 0.5, 0.5, 0.1062], ["Ga", 0.6667, 0.8333, 0.1062], ["Ga", 0.5, 0.0, 0.1062], ["Ga", 0.6667, 0.3333, 0.1062], ["Ga", 0.8333, 0.6667, 0.1062], ["Ga", 0.8333, 0.1667, 0.1062], ["N", 0.1667, 0.6667, 0.1193], ["N", 0.3333, 1.0, 0.1193], ["N", 0.1667, 0.1667, 0.1193], ["N", 0.3333, 0.5, 0.1193], ["N", 0.5, 0.8333, 0.1193], ["N", 0.5, 0.3333, 0.1193], ["N", 0.6667, 0.6667, 0.1193], ["N", 0.8333, 1.0, 0.1193], ["N", 0.6667, 0.1667, 0.1193], ["N", 0.8333, 0.5, 0.1193], ["N", 0.0, 0.8333, 0.1193], ["N", 1.0, 0.3333, 0.1193], ["Ga", 0.1667, 0.6667, 0.1594], ["Ga", 0.3333, 1.0, 0.1594], ["Ga", 0.1667, 0.1667, 0.1594], ["Ga", 0.3333, 0.5, 0.1594], ["Ga", 0.5, 0.8333, 0.1594], ["Ga", 0.5, 0.3333, 0.1594], ["Ga", 0.6667, 0.6667, 0.1594], ["Ga", 0.8333, 1.0, 0.1594], ["Ga", 0.6667, 0.1667, 0.1594], ["Ga", 0.8333, 0.5, 0.1594], ["Ga", 0.0, 0.8333, 0.1594], ["Ga", 1.0, 0.3333, 0.1594], ["N", 0.0, 0.5, 0.1725], ["N", 0.1667, 0.8333, 0.1725], ["N", 0.0, 0.0, 0.1725], ["N", 0.1667, 0.3333, 0.1725], ["N", 0.3333, 0.6667, 0.1725], ["N", 0.3333, 0.1667, 0.1725], ["N", 0.5, 0.5, 0.1725], ["N", 0.6667, 0.8333, 0.1725], ["N", 0.5, 0.0, 0.1725], ["N", 0.6667, 0.3333, 0.1725], ["N", 0.8333, 0.6667, 0.1725], ["N", 0.8333, 0.1667, 0.1725], ["Ga", 0.0, 0.5, 0.2125], ["Ga", 0.1667, 0.8333, 0.2125], ["Ga", 0.0, 0.0, 0.2125], ["Ga", 0.1667, 0.3333, 0.2125], ["Ga", 0.3333, 0.6667, 0.2125], ["Ga", 0.3333, 0.1667, 0.2125], ["Ga", 0.5, 0.5, 0.2125], ["Ga", 0.6667, 0.8333, 0.2125], ["Ga", 0.5, 0.0, 0.2125], ["Ga", 0.6667, 0.3333, 0.2125], ["Ga", 0.8333, 0.6667, 0.2125], ["Ga", 0.8333, 0.1667, 0.2125], ["N", 0.1667, 0.6667, 0.2256], ["N", 0.3333, 1.0, 0.2256], ["N", 0.1667, 0.1667, 0.2256], ["N", 0.3333, 0.5, 0.2256], ["N", 0.5, 0.8333, 0.2256], ["N", 0.5, 0.3333, 0.2256], ["N", 0.6667, 0.6667, 0.2256], ["N", 0.8333, 1.0, 0.2256], ["N", 0.6667, 0.1667, 0.2256], ["N", 0.8333, 0.5, 0.2256], ["N", 0.0, 0.8333, 0.2256], ["N", 1.0, 0.3333, 0.2256], ["H", 0.3333, 1.0, 0.2465], ["H", 0.1667, 0.1667, 0.2465], ["H", 0.3333, 0.5, 0.2465], ["H", 0.5, 0.8333, 0.2465], ["H", 0.6667, 0.6667, 0.2465], ["H", 0.6667, 0.1667, 0.2465], ["H", 0.8333, 0.5, 0.2465], ["H", 0.0, 0.8333, 0.2465], ["H", 1.0, 0.3333, 0.2465], ["O", 0.9463, 0.6236, 0.9164], ["O", 0.6074, 0.5582, 0.7715], ["O", 0.1584, 0.595, 0.9218], ["Ge", 0.4832, 0.0144, 0.6823], ["Si", 0.024, 0.1158, 0.9469], ["Ge", 0.787, 0.042, 0.8991], ["Ge", 0.8903, 0.723, 0.8995], ["O", 0.8202, 0.648, 0.9641], ["O", 0.3479, 0.3761, 0.7835], ["O", 0.8105, 0.6413, 0.6705], ["Si", 0.4709, 0.7281, 0.7547], ["Ge", 0.8326, 0.9404, 0.8439], ["O", 0.8346, 0.01, 0.656], ["Ge", 0.5161, 0.4926, 0.7401], ["O", 0.3489, 0.219, 0.613], ["O", 0.6482, 0.3052, 0.6082], ["O", 0.22, 0.1002, 0.7945], ["Ge", 0.4609, 0.3757, 0.6297], ["Ge", 0.1204, 0.9955, 0.8704], ["O", 0.5932, 0.394, 0.6522], ["O", 0.8392, 0.0915, 0.8326], ["O", 0.8749, 0.4824, 0.7086], ["O", 0.3731, 0.79, 0.7446], ["O", 0.8773, 0.6822, 0.8643], ["O", 0.1305, 0.6896, 0.8389], ["Ge", 0.7683, 0.5139, 0.6456], ["O", 0.6281, 0.9827, 0.9154], ["O", 0.7824, 0.9114, 0.8784], ["O", 0.4844, 0.9616, 0.9624], ["O", 0.3709, 0.4168, 0.6542], ["O", 0.0109, 0.0687, 0.6095], ["O", 0.1855, 0.1942, 0.9359], ["Ge", 0.893, 0.1936, 0.804], ["O", 0.1577, 0.7684, 0.7079], ["Ge", 0.1826, 0.2295, 0.7835], ["Ge", 0.9848, 0.654, 0.7193], ["O", 0.2515, 0.5164, 0.9685], ["O", 0.9114, 0.4437, 0.8602], ["O", 0.2544, 0.958, 0.8606], ["O", 0.1566, 0.484, 0.6592], ["O", 0.0035, 0.9637, 0.8427], ["O", 0.4652, 0.985, 0.6091], ["Ge", 0.7586, 0.4136, 0.7982], ["Ge", 0.2807, 0.552, 0.9328], ["O", 0.4637, 0.7292, 0.7876], ["Ge", 0.7153, 0.9554, 0.6299], ["O", 0.4067, 0.1758, 0.9678], ["O", 0.5574, 0.9312, 0.6995], ["O", 0.2107, 0.8795, 0.9601], ["Ge", 0.6741, 0.5585, 0.9439], ["Si", 0.2642, 0.2762, 0.9078], ["Ge", 0.3661, 0.0252, 0.95], ["O", 0.2103, 0.9207, 0.7584], ["O", 0.7656, 0.1309, 0.614], ["O", 0.7306, 0.8471, 0.6068], ["O", 0.7107, 0.7936, 0.6918], ["O", 0.8024, 0.1733, 0.878], ["O", 0.432, 0.3122, 0.7334], ["O", 0.63, 0.8325, 0.7446], ["O", 0.3532, 0.8989, 0.6591], ["Si", 0.4116, 0.8638, 0.6314], ["Si", 0.3046, 0.0261, 0.7823], ["O", 0.7224, 0.6631, 0.9136], ["O", 0.0085, 0.2194, 0.9701], ["Ge", 0.5099, 0.7331, 0.8217], ["O", 0.1523, 0.865, 0.6095], ["O", 0.0517, 0.6375, 0.7519], ["O", 0.5235, 0.53, 0.9616], ["Si", 0.5408, 0.2768, 0.9139], ["O", 0.6178, 0.1347, 0.6607], ["Ge", 0.285, 0.8495, 0.8373], ["Si", 0.7563, 0.6796, 0.6984], ["Ge", 0.0271, 0.784, 0.6342], ["Ge", 0.7082, 0.2388, 0.6334], ["O", 0.5463, 0.8537, 0.6417], ["O", 0.1074, 0.2001, 0.6619], ["O", 0.9937, 0.9782, 0.9631], ["O", 0.8333, 0.0854, 0.7749], ["O", 0.5471, 0.5192, 0.6082], ["O", 0.6816, 0.8735, 0.9639], ["Ge", 0.69, 0.9095, 0.7126], ["Si", 0.996, 0.5259, 0.931], ["O", 0.6284, 0.5438, 0.7122], ["O", 0.902, 0.3709, 0.9175], ["O", 0.0221, 0.9071, 0.6553], ["O", 0.5926, 0.3758, 0.8114], ["O", 0.4744, 0.5581, 0.8269], ["O", 0.8575, 0.6497, 0.6176], ["Ge", 0.9343, 0.1571, 0.7453], ["O", 0.877, 0.575, 0.8124], ["O", 0.0275, 0.8983, 0.8997], ["O", 0.6414, 0.3842, 0.9379], ["O", 0.0779, 0.2729, 0.8038], ["O", 0.1894, 0.171, 0.8816], ["O", 0.8907, 0.7424, 0.7189], ["O", 0.6441, 0.3031, 0.8881], ["O", 0.6929, 0.8113, 0.8253], ["Ge", 0.1288, 0.5803, 0.6346], ["O", 0.454, 0.1293, 0.7672], ["O", 0.4207, 0.803, 0.8411], ["O", 0.3309, 0.9413, 0.8065], ["O", 0.8126, 0.2942, 0.8069], ["O", 0.7596, 0.4245, 0.7626], ["O", 0.8551, 0.0568, 0.7166], ["O", 0.4391, 0.7084, 0.9294], ["Ge", 0.2158, 0.7832, 0.7424], ["O", 0.1826, 0.3809, 0.6111], ["Ge", 0.8143, 0.3304, 0.8864], ["Ge", 0.9502, 0.6012, 0.8449], ["Ge", 0.4872, 0.1886, 0.7329], ["O", 0.1033, 0.1854, 0.751], ["O", 0.415, 0.5755, 0.7399], ["Ge", 0.5086, 0.4691, 0.8008], ["O", 0.4496, 0.1053, 0.9193], ["O", 0.6557, 0.2212, 0.7242], ["O", 0.4276, 0.323, 0.9066], ["O", 0.2989, 0.7068, 0.6171], ["O", 0.8348, 0.3981, 0.6489], ["O", 0.0123, 0.5029, 0.6087], ["O", 0.4009, 0.0704, 0.7057], ["O", 0.9752, 0.5047, 0.9632], ["Ge", 0.8148, 0.3606, 0.7354], ["Ge", 0.0011, 0.0463, 0.6446], ["O", 0.9453, 0.3204, 0.7418], ["Ge", 0.5571, 0.87, 0.9426], ["Ge", 0.1996, 0.362, 0.6458], ["O", 0.0686, 0.676, 0.6532], ["O", 0.2625, 0.4232, 0.9094], ["O", 0.9235, 0.0964, 0.9218]]}, "structure_after_r2scan": {"lattice_angstrom": [[9.567, 5.524, 0.0], [-9.567, 5.524, 0.0], [0.0, 0.0, 48.888]], "sites_fractional": [["Ga", 0.0012, 0.5015, 0.5724], ["Ga", 0.1631, 0.8394, 0.5733], ["Ga", 0.9982, 0.0057, 0.5747], ["Ga", 0.1647, 0.3322, 0.5756], ["Ga", 0.3283, 0.6688, 0.5748], ["Ga", 0.3357, 0.1748, 0.5763], ["Ga", 0.5018, 0.5025, 0.5725], ["Ga", 0.6703, 0.8331, 0.5719], ["Ga", 0.494, 0.0005, 0.5727], ["Ga", 0.6634, 0.3307, 0.5716], ["Ga", 0.8293, 0.6635, 0.5762], ["Ga", 0.8268, 0.1642, 0.574], ["N", 0.1675, 0.6728, 0.5606], ["N", 0.3298, 0.0058, 0.5608], ["N", 0.1683, 0.17, 0.5613], ["N", 0.3318, 0.5042, 0.5618], ["N", 0.4982, 0.8314, 0.5618], ["N", 0.4993, 0.3345, 0.5596], ["N", 0.6701, 0.6673, 0.56], ["N", 0.8334, 0.0053, 0.5598], ["N", 0.6632, 0.1631, 0.5598], ["N", 0.8325, 0.5014, 0.5612], ["N", 0.9912, 0.8335, 0.5619], ["N", 0.9957, 0.3298, 0.5615], ["Ga", 0.1675, 0.668, 0.5207], ["Ga", 0.3327, 0.0019, 0.5211], ["Ga", 0.1677, 0.1674, 0.5216], ["Ga", 0.3328, 0.5005, 0.5214], ["Ga", 0.4994, 0.8326, 0.5211], ["Ga", 0.4988, 0.3325, 0.5206], ["Ga", 0.668, 0.6663, 0.5206], ["Ga", 0.8344, 0.0016, 0.5206], ["Ga", 0.6667, 0.166, 0.5204], ["Ga", 0.8331, 0.5011, 0.521], ["Ga", 0.9976, 0.8332, 0.5215], ["Ga", 0.9995, 0.3317, 0.5213], ["N", 0.0, 0.5, 0.5077], ["N", 0.1667, 0.8333, 0.5077], ["N", 0.0, 0.0, 0.5077], ["N", 0.1667, 0.3333, 0.5077], ["N", 0.3333, 0.6667, 0.5077], ["N", 0.3333, 0.1667, 0.5077], ["N", 0.5, 0.5, 0.5077], ["N", 0.6667, 0.8333, 0.5077], ["N", 0.5, 0.0, 0.5077], ["N", 0.6667, 0.3333, 0.5077], ["N", 0.8333, 0.6667, 0.5077], ["N", 0.8333, 0.1667, 0.5077], ["Ga", 0.0, 0.5, 0.4677], ["Ga", 0.1667, 0.8333, 0.4677], ["Ga", 0.0, 0.0, 0.4677], ["Ga", 0.1667, 0.3333, 0.4677], ["Ga", 0.3333, 0.6667, 0.4677], ["Ga", 0.3333, 0.1667, 0.4677], ["Ga", 0.5, 0.5, 0.4677], ["Ga", 0.6667, 0.8333, 0.4677], ["Ga", 0.5, 0.0, 0.4677], ["Ga", 0.6667, 0.3333, 0.4677], ["Ga", 0.8333, 0.6667, 0.4677], ["Ga", 0.8333, 0.1667, 0.4677], ["N", 0.1667, 0.6667, 0.4546], ["N", 0.3333, 1.0, 0.4546], ["N", 0.1667, 0.1667, 0.4546], ["N", 0.3333, 0.5, 0.4546], ["N", 0.5, 0.8333, 0.4546], ["N", 0.5, 0.3333, 0.4546], ["N", 0.6667, 0.6667, 0.4546], ["N", 0.8333, 1.0, 0.4546], ["N", 0.6667, 0.1667, 0.4546], ["N", 0.8333, 0.5, 0.4546], ["N", 0.0, 0.8333, 0.4546], ["N", 1.0, 0.3333, 0.4546], ["Ga", 0.1667, 0.6667, 0.4145], ["Ga", 0.3333, 1.0, 0.4145], ["Ga", 0.1667, 0.1667, 0.4145], ["Ga", 0.3333, 0.5, 0.4145], ["Ga", 0.5, 0.8333, 0.4145], ["Ga", 0.5, 0.3333, 0.4145], ["Ga", 0.6667, 0.6667, 0.4145], ["Ga", 0.8333, 1.0, 0.4145], ["Ga", 0.6667, 0.1667, 0.4145], ["Ga", 0.8333, 0.5, 0.4145], ["Ga", 0.0, 0.8333, 0.4145], ["Ga", 1.0, 0.3333, 0.4145], ["N", 0.0, 0.5, 0.4014], ["N", 0.1667, 0.8333, 0.4014], ["N", 0.0, 0.0, 0.4014], ["N", 0.1667, 0.3333, 0.4014], ["N", 0.3333, 0.6667, 0.4014], ["N", 0.3333, 0.1667, 0.4014], ["N", 0.5, 0.5, 0.4014], ["N", 0.6667, 0.8333, 0.4014], ["N", 0.5, 0.0, 0.4014], ["N", 0.6667, 0.3333, 0.4014], ["N", 0.8333, 0.6667, 0.4014], ["N", 0.8333, 0.1667, 0.4014], ["Ga", 0.0, 0.5, 0.3614], ["Ga", 0.1667, 0.8333, 0.3614], ["Ga", 0.0, 0.0, 0.3614], ["Ga", 0.1667, 0.3333, 0.3614], ["Ga", 0.3333, 0.6667, 0.3614], ["Ga", 0.3333, 0.1667, 0.3614], ["Ga", 0.5, 0.5, 0.3614], ["Ga", 0.6667, 0.8333, 0.3614], ["Ga", 0.5, 0.0, 0.3614], ["Ga", 0.6667, 0.3333, 0.3614], ["Ga", 0.8333, 0.6667, 0.3614], ["Ga", 0.8333, 0.1667, 0.3614], ["N", 0.1667, 0.6667, 0.3483], ["N", 0.3333, 1.0, 0.3483], ["N", 0.1667, 0.1667, 0.3483], ["N", 0.3333, 0.5, 0.3483], ["N", 0.5, 0.8333, 0.3483], ["N", 0.5, 0.3333, 0.3483], ["N", 0.6667, 0.6667, 0.3483], ["N", 0.8333, 1.0, 0.3483], ["N", 0.6667, 0.1667, 0.3483], ["N", 0.8333, 0.5, 0.3483], ["N", 0.0, 0.8333, 0.3483], ["N", 1.0, 0.3333, 0.3483], ["H", 0.3333, 1.0, 0.3275], ["H", 0.1667, 0.1667, 0.3275], ["H", 0.3333, 0.5, 0.3275], ["H", 0.5, 0.8333, 0.3275], ["H", 0.6667, 0.6667, 0.3275], ["H", 0.6667, 0.1667, 0.3275], ["H", 0.8333, 0.5, 0.3275], ["H", 0.0, 0.8333, 0.3275], ["H", 1.0, 0.3333, 0.3275], ["Ga", 0.9975, 0.5017, 0.9993], ["Ga", 0.1721, 0.8366, 0.9976], ["Ga", 0.0012, 0.9933, 0.9998], ["Ga", 0.1604, 0.3355, 0.9965], ["Ga", 0.3223, 0.6436, 0.9998], ["Ga", 0.338, 0.1671, 0.002], ["Ga", 0.5037, 0.5027, 0.9992], ["Ga", 0.6686, 0.8326, 0.0004], ["Ga", 0.4998, 0.9903, 0.0012], ["Ga", 0.6673, 0.3304, 0.004], ["Ga", 0.8317, 0.6646, 0.0002], ["Ga", 0.8576, 0.171, 0.9996], ["N", 0.1677, 0.6673, 0.0116], ["N", 0.3376, 0.9975, 0.0141], ["N", 0.1688, 0.1675, 0.0117], ["N", 0.334, 0.4883, 0.0143], ["N", 0.4926, 0.8195, 0.0123], ["N", 0.5055, 0.3372, 0.0138], ["N", 0.6682, 0.6687, 0.0137], ["N", 0.8364, 0.9991, 0.0136], ["N", 0.6742, 0.1627, 0.01], ["N", 0.8312, 0.4973, 0.0139], ["N", 0.0034, 0.8284, 0.0126], ["N", 0.0042, 0.3427, 0.0142], ["Ga", 0.1673, 0.6678, 0.0522], ["Ga", 0.3328, 0.9988, 0.0533], ["Ga", 0.1669, 0.1682, 0.0521], ["Ga", 0.3333, 0.4978, 0.0532], ["Ga", 0.4987, 0.8301, 0.0527], ["Ga", 0.4999, 0.335, 0.0536], ["Ga", 0.6667, 0.6667, 0.053], ["Ga", 0.834, 0.9998, 0.0531], ["Ga", 0.6686, 0.1655, 0.053], ["Ga", 0.8347, 0.5012, 0.0536], ["Ga", 0.0012, 0.833, 0.0525], ["Ga", 0.0019, 0.3355, 0.0533], ["N", 0.0, 0.5, 0.0662], ["N", 0.1667, 0.8333, 0.0662], ["N", 0.0, 0.0, 0.0662], ["N", 0.1667, 0.3333, 0.0662], ["N", 0.3333, 0.6667, 0.0662], ["N", 0.3333, 0.1667, 0.0662], ["N", 0.5, 0.5, 0.0662], ["N", 0.6667, 0.8333, 0.0662], ["N", 0.5, 0.0, 0.0662], ["N", 0.6667, 0.3333, 0.0662], ["N", 0.8333, 0.6667, 0.0662], ["N", 0.8333, 0.1667, 0.0662], ["Ga", 0.0, 0.5, 0.1062], ["Ga", 0.1667, 0.8333, 0.1062], ["Ga", 0.0, 0.0, 0.1062], ["Ga", 0.1667, 0.3333, 0.1062], ["Ga", 0.3333, 0.6667, 0.1062], ["Ga", 0.3333, 0.1667, 0.1062], ["Ga", 0.5, 0.5, 0.1062], ["Ga", 0.6667, 0.8333, 0.1062], ["Ga", 0.5, 0.0, 0.1062], ["Ga", 0.6667, 0.3333, 0.1062], ["Ga", 0.8333, 0.6667, 0.1062], ["Ga", 0.8333, 0.1667, 0.1062], ["N", 0.1667, 0.6667, 0.1193], ["N", 0.3333, 1.0, 0.1193], ["N", 0.1667, 0.1667, 0.1193], ["N", 0.3333, 0.5, 0.1193], ["N", 0.5, 0.8333, 0.1193], ["N", 0.5, 0.3333, 0.1193], ["N", 0.6667, 0.6667, 0.1193], ["N", 0.8333, 1.0, 0.1193], ["N", 0.6667, 0.1667, 0.1193], ["N", 0.8333, 0.5, 0.1193], ["N", 0.0, 0.8333, 0.1193], ["N", 1.0, 0.3333, 0.1193], ["Ga", 0.1667, 0.6667, 0.1594], ["Ga", 0.3333, 1.0, 0.1594], ["Ga", 0.1667, 0.1667, 0.1594], ["Ga", 0.3333, 0.5, 0.1594], ["Ga", 0.5, 0.8333, 0.1594], ["Ga", 0.5, 0.3333, 0.1594], ["Ga", 0.6667, 0.6667, 0.1594], ["Ga", 0.8333, 1.0, 0.1594], ["Ga", 0.6667, 0.1667, 0.1594], ["Ga", 0.8333, 0.5, 0.1594], ["Ga", 0.0, 0.8333, 0.1594], ["Ga", 1.0, 0.3333, 0.1594], ["N", 0.0, 0.5, 0.1725], ["N", 0.1667, 0.8333, 0.1725], ["N", 0.0, 0.0, 0.1725], ["N", 0.1667, 0.3333, 0.1725], ["N", 0.3333, 0.6667, 0.1725], ["N", 0.3333, 0.1667, 0.1725], ["N", 0.5, 0.5, 0.1725], ["N", 0.6667, 0.8333, 0.1725], ["N", 0.5, 0.0, 0.1725], ["N", 0.6667, 0.3333, 0.1725], ["N", 0.8333, 0.6667, 0.1725], ["N", 0.8333, 0.1667, 0.1725], ["Ga", 0.0, 0.5, 0.2125], ["Ga", 0.1667, 0.8333, 0.2125], ["Ga", 0.0, 0.0, 0.2125], ["Ga", 0.1667, 0.3333, 0.2125], ["Ga", 0.3333, 0.6667, 0.2125], ["Ga", 0.3333, 0.1667, 0.2125], ["Ga", 0.5, 0.5, 0.2125], ["Ga", 0.6667, 0.8333, 0.2125], ["Ga", 0.5, 0.0, 0.2125], ["Ga", 0.6667, 0.3333, 0.2125], ["Ga", 0.8333, 0.6667, 0.2125], ["Ga", 0.8333, 0.1667, 0.2125], ["N", 0.1667, 0.6667, 0.2256], ["N", 0.3333, 1.0, 0.2256], ["N", 0.1667, 0.1667, 0.2256], ["N", 0.3333, 0.5, 0.2256], ["N", 0.5, 0.8333, 0.2256], ["N", 0.5, 0.3333, 0.2256], ["N", 0.6667, 0.6667, 0.2256], ["N", 0.8333, 1.0, 0.2256], ["N", 0.6667, 0.1667, 0.2256], ["N", 0.8333, 0.5, 0.2256], ["N", 0.0, 0.8333, 0.2256], ["N", 1.0, 0.3333, 0.2256], ["H", 0.3333, 1.0, 0.2465], ["H", 0.1667, 0.1667, 0.2465], ["H", 0.3333, 0.5, 0.2465], ["H", 0.5, 0.8333, 0.2465], ["H", 0.6667, 0.6667, 0.2465], ["H", 0.6667, 0.1667, 0.2465], ["H", 0.8333, 0.5, 0.2465], ["H", 0.0, 0.8333, 0.2465], ["H", 1.0, 0.3333, 0.2465], ["O", 0.9352, 0.6163, 0.9166], ["O", 0.5998, 0.5571, 0.7718], ["O", 0.1468, 0.5873, 0.9217], ["Ge", 0.4803, 0.0163, 0.6824], ["Si", 0.0156, 0.1099, 0.9467], ["Ge", 0.7779, 0.0358, 0.899], ["Ge", 0.8797, 0.7158, 0.8996], ["O", 0.8122, 0.6428, 0.964], ["O", 0.3389, 0.374, 0.7837], ["O", 0.8061, 0.6414, 0.6708], ["Si", 0.4626, 0.7258, 0.7547], ["Ge", 0.8223, 0.9346, 0.8437], ["O", 0.8341, 0.0101, 0.6563], ["Ge", 0.5101, 0.4921, 0.7403], ["O", 0.3487, 0.2195, 0.613], ["O", 0.6491, 0.3062, 0.6084], ["O", 0.2112, 0.0975, 0.7946], ["Ge", 0.4599, 0.3759, 0.63], ["Ge", 0.1085, 0.9882, 0.8704], ["O", 0.5916, 0.394, 0.6526], ["O", 0.8287, 0.0861, 0.8327], ["O", 0.8686, 0.4818, 0.7088], ["O", 0.3646, 0.7877, 0.7448], ["O", 0.8665, 0.6746, 0.8644], ["O", 0.1206, 0.684, 0.8388], ["Ge", 0.7662, 0.5147, 0.646], ["O", 0.6187, 0.975, 0.9154], ["O", 0.7736, 0.9057, 0.8783], ["O", 0.4771, 0.9562, 0.9622], ["O", 0.3706, 0.4179, 0.6543], ["O", 0.0097, 0.0686, 0.6096], ["O", 0.1765, 0.188, 0.9356], ["Ge", 0.8836, 0.1899, 0.8042], ["O", 0.1501, 0.7672, 0.7082], ["Ge", 0.1739, 0.227, 0.7837], ["Ge", 0.9775, 0.6532, 0.7197], ["O", 0.245, 0.5121, 0.9683], ["O", 0.9027, 0.4374, 0.8605], ["O", 0.243, 0.9522, 0.8606], ["O", 0.156, 0.4856, 0.6593], ["O", 0.9927, 0.957, 0.8426], ["O", 0.4658, 0.9858, 0.6093], ["Ge", 0.749, 0.4092, 0.7982], ["Ge", 0.2698, 0.5451, 0.9326], ["O", 0.4543, 0.7252, 0.7876], ["Ge", 0.7136, 0.9551, 0.6303], ["O", 0.4011, 0.1711, 0.9676], ["O", 0.5517, 0.9306, 0.6996], ["O", 0.204, 0.8753, 0.96], ["Ge", 0.6653, 0.5523, 0.944], ["Si", 0.2539, 0.2699, 0.9075], ["Ge", 0.359, 0.0205, 0.9498], ["O", 0.2018, 0.9187, 0.7583], ["O", 0.7649, 0.1312, 0.6145], ["O", 0.7267, 0.8455, 0.6072], ["O", 0.7044, 0.7926, 0.692], ["O", 0.7924, 0.1671, 0.8781], ["O", 0.4262, 0.3115, 0.7338], ["O", 0.622, 0.8308, 0.7448], ["O", 0.3514, 0.9016, 0.6591], ["Si", 0.4108, 0.8653, 0.6317], ["Si", 0.2957, 0.0236, 0.7824], ["O", 0.7119, 0.656, 0.9136], ["O", 0.0029, 0.215, 0.9699], ["Ge", 0.4991, 0.7279, 0.8217], ["O", 0.1521, 0.8648, 0.6097], ["O", 0.0434, 0.6362, 0.7524], ["O", 0.5155, 0.5249, 0.9618], ["Si", 0.5311, 0.2718, 0.9136], ["O", 0.6163, 0.1359, 0.6611], ["Ge", 0.274, 0.8448, 0.8371], ["Si", 0.7505, 0.679, 0.6987], ["Ge", 0.0266, 0.7851, 0.6344], ["Ge", 0.7082, 0.2402, 0.6338], ["O", 0.5448, 0.8548, 0.6423], ["O", 0.1064, 0.2019, 0.6618], ["O", 0.986, 0.9729, 0.963], ["O", 0.8241, 0.0831, 0.775], ["O", 0.5471, 0.5186, 0.6082], ["O", 0.6735, 0.8658, 0.9637], ["Ge", 0.683, 0.9076, 0.7128], ["Si", 0.9848, 0.5186, 0.9312], ["O", 0.623, 0.543, 0.7125], ["O", 0.89, 0.3634, 0.9178], ["O", 0.0227, 0.909, 0.6555], ["O", 0.5828, 0.3713, 0.8113], ["O", 0.4645, 0.5536, 0.827], ["O", 0.8564, 0.6512, 0.618], ["Ge", 0.9264, 0.1558, 0.7456], ["O", 0.867, 0.5696, 0.8127], ["O", 0.0171, 0.8908, 0.8998], ["O", 0.6318, 0.3779, 0.9378], ["O", 0.0684, 0.2692, 0.8041], ["O", 0.1786, 0.164, 0.8814], ["O", 0.8842, 0.742, 0.7193], ["O", 0.6346, 0.2983, 0.888], ["O", 0.6819, 0.806, 0.8251], ["Ge", 0.1274, 0.5814, 0.6348], ["O", 0.4457, 0.1267, 0.7674], ["O", 0.409, 0.7976, 0.8408], ["O", 0.3208, 0.9377, 0.8065], ["O", 0.8023, 0.2896, 0.8071], ["O", 0.7522, 0.423, 0.7627], ["O", 0.8478, 0.0553, 0.7169], ["O", 0.4283, 0.7018, 0.9292], ["Ge", 0.2075, 0.7811, 0.7427], ["O", 0.1834, 0.3832, 0.6111], ["Ge", 0.8042, 0.3243, 0.8865], ["Ge", 0.9405, 0.5946, 0.8451], ["Ge", 0.4809, 0.1877, 0.7333], ["O", 0.0953, 0.1838, 0.7512], ["O", 0.4082, 0.574, 0.7398], ["Ge", 0.5001, 0.4659, 0.8008], ["O", 0.4402, 0.1004, 0.919], ["O", 0.6493, 0.22, 0.7248], ["O", 0.4175, 0.3176, 0.9063], ["O", 0.298, 0.7082, 0.6175], ["O", 0.8335, 0.3995, 0.6495], ["O", 0.011, 0.5042, 0.6088], ["O", 0.3967, 0.0713, 0.7057], ["O", 0.9664, 0.4987, 0.9634], ["Ge", 0.8086, 0.3602, 0.7355], ["Ge", 0.0008, 0.0474, 0.6447], ["O", 0.9387, 0.3197, 0.7422], ["Ge", 0.5481, 0.8624, 0.9426], ["Ge", 0.1998, 0.3642, 0.6459], ["O", 0.0668, 0.6764, 0.6535], ["O", 0.2516, 0.4166, 0.9092], ["O", 0.9144, 0.0903, 0.9217]]}, "definitions": "The barrier for holes is the channel's valence edge less the insulator's, and that for electrons is the insulator's conduction edge less the channel's. By our own rule, the glass's valence edge passes over one filled level for every 20 anions, which in oxides usually puts it 0.2 to 0.7 eV under the highest, and with nitrogen can put it further. Its conduction edge passes over up to as many empty levels that are spread over fewer than ten atoms.", "run_times": ["r²SCAN and HSE06 on the channel's crystal (4 atoms): 11 s on 16 vCPUs (Intel Xeon).", "melt, quench and vibrations of the glass with PET-MAD, 6 runs (120 atoms): 2,340 to 3,196 s each on 4 vCPUs (AMD EPYC).", "r²SCAN relaxation of the glass in the DFT code, 6 runs (120 atoms): 107 to 389 s each on 16 vCPUs (AMD EPYC, Intel Xeon).", "levels of the glass in the DFT code, once with HSE06 and twice with dielectric-dependent PBE0, 6 runs (120 atoms): 426 to 855 s each on 16 vCPUs (AMD EPYC, Intel Xeon).", "melt and quench of the insulator on the channel with PET-MAD, 10 runs (297 atoms): 1,102 to 2,751 s each on 16 vCPUs (AMD EPYC).", "r²SCAN relaxation of the stack in the DFT code, 10 runs (387 atoms): 268 to 694 s each on 16 vCPUs (AMD EPYC, Intel Xeon)."]}